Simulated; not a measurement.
{"formula": "Sc5PdIn4", "space_group": "P4/mmm", "property": "plasma frequency and Fermi velocity", "method": {"name": "r²SCAN", "program": "The DFT code and BoltzTraP2 26.3.1", "known_error": "In our tests on 28 metals, its plasma frequencies missed the measured ones by 13% in the median and were mostly too high, most of all in the magnets Fe and FeSn, at 1.7 and 2.6 times the measured."}, "notes": ["BoltzTraP2 interpolated the bands from 264 irreducible k-points. The sums over the Fermi surface are at 300 K, without spin–orbit coupling. The plasma frequency is Drude's, unscreened. All electrons are taken to have one mean free path λ, which isn't calculated. Correlations that make electrons heavier are left out.", "These are the figures of the magnetic order that is given, and can change much with that order.", "The remaining notes are on the crystal's structure and ground state.", "r²SCAN can give a metal moments that are too large, or that the real one lacks, and can choose the wrong order."], "caution": "The crystal's structure or ground state is in some doubt; see the notes after the results.", "structure": {"cell": {"a": 3.242, "c": 20.45}, "sites": [["Sc", "1a", 0, 0, 0], ["Sc", "2g", 0, 0, 0.2102], ["Sc", "2g", 0, 0, 0.4191], ["Pd", "1d", 0.5, 0.5, 0.5], ["In", "2h", 0.5, 0.5, 0.1051], ["In", "2h", 0.5, 0.5, 0.3142]], "relaxed_in": "r²SCAN", "starting_structure": "a calculated one from the Alexandria database"}, "values": {"plasma_frequency_eV": 3.79, "rms_fermi_velocity_1e5_m_per_s": 4.42, "resistivity_times_mean_free_path_1e-16_ohm_m2": 16.8, "lowest_plasma_frequency_eV": 3.4, "highest_plasma_frequency_eV": 3.97, "resistivity_times_mean_free_path_along_best_axis_1e-16_ohm_m2": 15.0, "resistivity_times_mean_free_path_along_worst_axis_1e-16_ohm_m2": 21.8, "spin_polarisation_of_current_percent": 4}, "ground_state": {"method": "r²SCAN", "program": "dft", "energy_above_hull_meV_per_atom": 31, "magnetic_order": "ferrimagnetic", "kind_of_order_is_decided_in_this_method": false}, "notes_on_the_results": {"notes": ["The plasma frequency is 3.97 eV in the ab plane and 3.40 along c, with a root mean square of 3.79.", "The resistivity times λ is 15.0 × 10⁻¹⁶ Ω m² in the ab plane and 21.8 along c, with a harmonic mean of 16.8.", "The mean plasma frequency is 2.73 eV for the majority spin and 2.63 eV for the minority spin, which add in squares. In these sums the two spins have 0.29 and 0.31 states per eV and atom, with root-mean-square velocities of 4.57 and 4.28 × 10⁵ m/s. With one relaxation time, the current's spin polarisation is 4%, in favour of the majority spin.", "The remaining notes are on the crystal's structure and ground state.", "The magnetic order is undecided, since the lowest states are too close to rank with confidence."]}, "run_times": {"this_property": ["r²SCAN single point with band energies, 5 runs (10 atoms, 484 k-points, spin-polarised): from 19 s (bands at 56 k-points) to 37 s (bands at 320 k-points) on 16 vCPUs (AMD EPYC), summing to 2.3 min.", "BoltzTraP2, band interpolation and Boltzmann transport, 3 runs (10 atoms): from 12 s (17 bands, 56 irreducible k-points) to 16 s (18 bands, 264 irreducible k-points) on 4 vCPUs (AMD EPYC), summing to 42 s.", "Together these used 40 vCPU-minutes."]}}